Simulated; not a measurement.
{"formula": "MgTe2O5", "space_group": "Pbcn", "property": "relaxed structure and ground state", "method": {"name": "BLYP", "program": "dft", "in_general": "The crystal is relaxed with density functional theory in a plane-wave PAW code, using BLYP, a GGA functional, with spin. DFT starts from a learned potential's guess (PET-MAD or PET-OMat) where that lies near the starting structure, and from the starting structure too where the guess goes far. A few collinear magnetic orders are tried wherever a moment survives, and the relaxation keeps the starting symmetry unless such an order lowers it. All this is at 0 K, for perfectly ordered crystals, without zero-point energy, spin–orbit coupling, a Hubbard U or long-range dispersion forces."}, "values": {"volume_Å3_per_atom": 15.86, "density_g_per_cm3": 4.7, "formation_energy_eV_per_atom": -1.506, "band_gap_eV": 2.48, "least_direct_gap_eV": 2.48, "magnetic_order": "none"}, "structure": {"cell": {"a": 7.534, "b": 10.955, "c": 6.15}, "sites": [["Mg", "4c", 0, 0.0594, 0.25], ["Te", "8d", 0.1404, 0.3473, 0.0149], ["O", "4c", 0, 0.4383, 0.25], ["O", "8d", 0.1446, 0.0653, 0.5517], ["O", "8d", 0.1892, 0.2056, 0.1836]], "relaxed_in": "BLYP", "starting_structure": "a measured one from the Crystallography Open Database", "before_relaxation": {"space_group": "Pbcn", "cell": {"a": 7.239, "b": 10.658, "c": 5.988}, "sites": [["Mg", "4c", 0, 0.0567, 0.25], ["Te", "8d", 0.1334, 0.3454, 0.01], ["O", "4c", 0, 0.4375, 0.25], ["O", "8d", 0.1494, 0.0658, 0.5487], ["O", "8d", 0.1906, 0.2054, 0.1816]]}}, "measured": ["Measured at 295 K: a = 7.239 Å, b = 10.658 Å and c = 5.988 Å (Weil, Acta Crystallographica E, 2005; COD 2207243). The relaxed volume is 9.9% larger. In the measured cell, the relaxed fractional coordinates put every atom within 0.07 Å of its measured place."], "notes_on_the_results": {"notes": ["Relaxed MgTe₂O₅: space group Pbcn, 32 atoms in the primitive cell, 15.86 Å³ per atom, 4.70 g/cm³", "Neighbours: Mg has 6 O (2 at 2.13, 2 at 2.15 and 2 at 2.18 Å) [MgO₆ octahedron, angles 78 to 105°]. Te has 4 O (2 at 1.90, 1 at 2.05 and 1 at 2.48 Å) [TeO₃ trigonal pyramid]. O1 has 2 Te at 2.05 Å (122° apart). O2 has 1 Te at 1.90 Å and 2 Mg at 2.13 and 2.15 Å. O3 has 2 Te at 1.90 and 2.48 Å and 1 Mg at 2.18 Å. The shortest Mg–Mg distance is 3.34 Å.", "Formation energy: −1.506 eV per atom, from hcp Mg (space group P6_3/mmc), trigonal Te (space group P3_121) and O₂ molecules.", "Magnetism: no moments survive from a start with parallel spins.", "Band gap (BLYP): 2.48 eV, direct, at Γ."]}, "run_times": {"this_calculation": ["The learned potential PET-MAD, first guess at the structure, which DFT may not use (32 atoms): 9 s on 4 vCPUs (AMD EPYC).", "BLYP single point, 2 runs (32 atoms): 24 s (90 k-points) and 28 s (24 k-points, spin-polarised) on 4 vCPUs (AMD EPYC).", "BLYP relaxation (32 atoms, 24 k-points, 8 steps): 8 s on 16 vCPUs (AMD EPYC).", "BLYP single point with band energies (32 atoms, 24 k-points, bands at 57 k-points): 10 s on 16 vCPUs (AMD EPYC).", "BLYP single point with band energies (32 atoms, 24 k-points, bands at 4 k-points): 10 s on 4 vCPUs (AMD EPYC).", "Together these used 9.5 vCPU-minutes."]}}